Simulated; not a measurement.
{"formula": "Pb4V2O4(Se2O5)(SeO3)4", "space_group": "Fdd2", "property": "relaxed structure and ground state", "method": {"name": "rVV10", "program": "VASP 6.6.1", "in_general": "The crystal is relaxed with density functional theory in VASP, a plane-wave PAW code, using rVV10, a nonlocal van der Waals functional, with spin. DFT starts from a learned potential's guess (PET-MAD or PET-OMat) where that lies near the starting structure, and from the starting structure too where the guess goes far. A few collinear magnetic orders are tried wherever a moment survives, and the relaxation keeps the starting symmetry unless such an order lowers it. All this is at 0 K, for perfectly ordered crystals, without zero-point energy, spin–orbit coupling or a Hubbard U. VASP gives the energies, forces and stresses, and our own optimiser moves the atoms and the cell, with the stress corrected for the finite cutoff.", "caveats": ["Spin–orbit coupling, which is left out, may narrow this gap. In our tests on 186 insulators with lead, pooled over methods from PBE and r²SCAN to hybrids and G₀W₀, it took 0.3 eV off the gap in the median, and up to 1.4."]}, "structure": {"cell": {"a": 12.4, "b": 24.989, "c": 13.058}, "sites": [["Pb", "16b", 0.1058, 0.213, 0], ["Pb", "16b", 0.1218, 0.1311, 0.7258], ["V", "16b", 0.1085, 0.1325, 0.2573], ["Se", "16b", 0.1001, 0.0578, 0.9661], ["Se", "16b", 0.1069, 0.4525, 0.7253], ["Se", "16b", 0.1197, 0.0315, 0.5035], ["O", "8a", 0, 0, 0.4385], ["O", "16b", 0.0175, 0.428, 0.5389], ["O", "16b", 0.0264, 0.4066, 0.7954], ["O", "16b", 0.0457, 0.2138, 0.5649], ["O", "16b", 0.051, 0.0542, 0.8412], ["O", "16b", 0.0575, 0.0587, 0.6099], ["O", "16b", 0.0579, 0.1697, 0.1632], ["O", "16b", 0.064, 0.2272, 0.8031], ["O", "16b", 0.0691, 0.1562, 0.3987], ["O", "16b", 0.074, 0.3306, 0.4585], ["O", "16b", 0.0831, 0.3691, 0.2084]], "relaxed_in": "rVV10", "starting_structure": "a measured one from the Crystallography Open Database", "before_relaxation": {"space_group": "Fdd2", "cell": {"a": 12.215, "b": 25.029, "c": 13.015}, "sites": [["Pb", "16b", 0.1076, 0.2117, 0], ["Pb", "16b", 0.1216, 0.1295, 0.722], ["V", "16b", 0.1074, 0.1321, 0.2568], ["Se", "16b", 0.0979, 0.0598, 0.9608], ["Se", "16b", 0.1096, 0.4501, 0.7256], ["Se", "16b", 0.118, 0.0287, 0.5089], ["O", "8a", 0, 0, 0.4459], ["O", "16b", 0.0154, 0.427, 0.5333], ["O", "16b", 0.0303, 0.4059, 0.7921], ["O", "16b", 0.0435, 0.2107, 0.5601], ["O", "16b", 0.0477, 0.0562, 0.8403], ["O", "16b", 0.0582, 0.0557, 0.6135], ["O", "16b", 0.0593, 0.1678, 0.1602], ["O", "16b", 0.0693, 0.2258, 0.8046], ["O", "16b", 0.0697, 0.1571, 0.3961], ["O", "16b", 0.0772, 0.3317, 0.4604], ["O", "16b", 0.0874, 0.3697, 0.2046]]}}, "values": {"volume_Å3_per_atom": 15.33, "density_g_per_cm3": 5.71, "formation_energy_eV_per_atom": -1.379, "band_gap_eV": 2.15, "least_direct_gap_eV": 2.17, "magnetic_order": "none"}, "measured": ["Measured at an unlisted temperature: a = 12.215 Å, b = 25.029 Å and c = 13.015 Å (Yeon et al., Inorganic Chemistry, 2011; COD 4327891). The relaxed volume is 1.7% larger. In the measured cell, the relaxed fractional coordinates put every atom within 0.12 Å of its measured place. One Se atom's 3 nearest O in the measured crystal lie at a mean of 1.69 Å, and in the relaxed one the same atoms lie at a mean of 1.75 Å. Either the calculation or the measurement may be at fault, since published coordinates are often much less sure than the cell."], "notes_on_the_results": {"notes": ["Relaxed Pb₄V₂O₄(Se₂O₅)(SeO₃)₄: space group Fdd2, 66 atoms in the primitive cell, 15.33 Å³ per atom, 5.71 g/cm³", "Neighbours: Pb1 has 7 O at 2.46 to 2.82 Å [2 more O at 3.15 to 3.20 Å]. Pb2 has 6 O at 2.49 to 2.81 Å [2 more O at 3.10 Å]. V has 5 O (2 at 1.66 to 1.67 and 3 at 1.96 to 2.00 Å, the nearest two 110° apart). Se1, Se2 and Se3 have 3 O at 1.71 to 1.88 Å [SeO₃ trigonal pyramid]. O1 has 2 Se at 1.88 Å (126° apart). O2 has 1 Se at 1.78 Å and 1 V at 1.96 Å (Se–O–V 130°). O3 and O9 have 1 Se at 1.78 Å, 1 V at 2.00 Å (Se–O–V 126 to 131°) and 1 Pb at 2.75 to 2.81 Å. O4 and O6 have 1 Se at 1.71 to 1.73 Å and 1 Pb at 2.49 to 2.75 Å (Se–O–Pb 112 to 129°). O5 has 1 Se at 1.74 Å and 3 Pb (1 at 2.59, 1 at 2.73 and 1 at 2.82 Å). O7 and O10 have 1 V at 1.66 to 1.67 Å and 1 Pb at 2.46 to 2.54 Å (V–O–Pb 134 to 143°). O8 and O11 have 1 Se at 1.71 to 1.74 Å and 2 Pb at 2.53 to 2.70 Å. The shortest Pb–V distance is 3.89 Å.", "DFT ends in this structure both from the starting structure and from a learned potential's guess.", "Formation energy: −1.379 eV per atom, from fcc Pb (space group Fm-3m), bcc V (space group Im-3m), trigonal Se (space group P3_121) and O₂ molecules.", "Magnetism: no moments survive from a start with parallel spins.", "Band gap (rVV10): 2.15 eV, indirect, from Γ to a point near k = (0.53, 0, 0). At their nearest, the two edges' k-points lie 0.27 Å⁻¹ apart. The least direct gap is 2.17 eV, at a point near k = (0.27, 0, 0). Spin–orbit coupling, which is left out, may narrow this gap. In our tests on 186 insulators with lead, pooled over methods from PBE and r²SCAN to hybrids and G₀W₀, it took 0.3 eV off the gap in the median, and up to 1.4. Here k is in the reciprocal axes of the conventional cell."]}, "run_times": {"this_calculation": ["The learned potential PET-OMat, first guess at the structure, which DFT may not use (66 atoms): 19 s on 4 vCPUs (Intel Xeon).", "VASP, rVV10 single point, 3 runs (66 atoms): from 14 min (9 k-points, spin-polarised, light settings) to 28 min (32 k-points) on 32 vCPUs, summing to 61 min.", "The learned potential PET-OMat, finite-difference Hessian to precondition DFT's relaxation, 2 runs (66 atoms): 19 to 20 s each on 4 vCPUs (Intel Xeon).", "VASP, rVV10 relaxation, 2 runs (66 atoms, 9 k-points): 59 min (9 steps) and 72 min (12 steps) on 32 vCPUs (AMD EPYC).", "VASP, rVV10 single point with band energies (66 atoms, 9 k-points, bands at 54 k-points): 84 min on 32 vCPUs (AMD EPYC).", "Together these used 146 vCPU-hours."]}}